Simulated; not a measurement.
{"film": "amorphous In–Ga–Zn oxide (In:Ga:Zn = 1:2:1)", "defect": "one H in an oxygen vacancy", "method": "Plane-wave PAW DFT in VASP 6.6.1, with the potentials In_d, Ga_d_GW, Zn, O and H, at 450 eV, in a periodic amorphous cell of about 72 metal atoms, made self-consistent at the one k-point (¼, ¼, ¼). Each run begins with a rough one in PBEsol, which in a charged cell gives a BRMIX warning, as it starts from neutral atoms. Every run is a single point at a structure that r²SCAN relaxed in our DFT code, in a cell that a learned potential had quenched. A defect's structure is a minimum from a search about one site. It needn't be the lowest there, nor its charge the stable one. The cell has one defect for about 100 O, and a uniform background cancels any charge. Its O are matched to the perfect film's by the least movement, which also names any vacant site, and a distance from the defect is from the nearest of that site and its H. r²SCAN and LAK are meta-GGAs, and HSE06 is a screened hybrid. A quadrupole coupling, as NMR sees it, is C_Q = eQV_zz/h, where V_zz is the largest principal value in size of the electric field gradient at the nucleus, with the atoms at rest and no spin. η is that tensor's asymmetry, from 0 to 1, and near 1 the sign of C_Q means little. Q is 2.85783 for ²H, −25.58 for ¹⁷O, 772 for ¹¹⁵In, 107 for ⁷¹Ga and 122 for ⁶⁷Zn, in mb (Pyykkö, Mol. Phys. 116, 1328, 2018), the last good to 8%. The cores are frozen, so their polarisation is left out. The atoms described are any H, any hydroxyl's O, the nearest metal to any H on metal and, where electrons are trapped, the nearby metal or pair of metals whose spheres gain most s electrons in r²SCAN. Beside an H, those must also match the metals that hold the electrons in our DFT code. If that leaves no O or no metal, the most changed one is added, which is that within 4 Å whose 1s level the defect moves most, up or down. In, Ga and Zn count as bonded to O within 2.65, 2.35 and 2.5 Å, and to H within 2.45, 2.2 and 2.25, and H to O within 1.3.", "film's_making": "The film is modelled by 8 cubic, periodic and stoichiometric cells of 171 atoms, with no surface and no hydrogen of their own. A learned potential cooled each from a melt, at 10 K/ps from 1,900 to 700 K, at no pressure. r²SCAN relaxed the cells to zero pressure, though a cube keeps a shear stress of about 1 GPa, and aged them: it put a vacancy (neutral, and +2) or a proton at each O, or a hydride beside each metal atom, relaxed, undid that and relaxed again, and kept any form that was over 0.04 eV lower with no O–O or metal–metal bond. A wider search can still find lower ones. A sputtered or ALD film isn't made so, and its structure may differ.", "known_errors": "Against PySCF's r²SCAN with all electrons in 11 small molecules, the gradients at In, Ga and Zn were on average 10 to 12% too small with the usual potentials, and 2 to 4% with semicore ones, which free the next s and p shells. With either they were about 4% too small at O, and 3% too large at H. In four cells of amorphous InGaZnO₄, semicore potentials raised In's by 10%, Ga's by 9% and Zn's by 4%. No value here is corrected for that. In five defects' cells with the usual potentials, a cutoff of 600 eV or four k-points moved an element's in r²SCAN by under 1% on average. No larger cell was tried, and no second code has repeated a film.", "lab_check": "Against seven measured couplings of Zn, Ga and O in crystalline oxides and hydroxides, r²SCAN's median miss was 20%, which misses our bar of 15%, LAK's 20% and HSE06's 18%. r²SCAN's were 20 to 26% too small at three Ga, 43% at the one Zn, and up to 17% too large at three O. With semicore potentials, which we tried afterwards, its median miss was 18%. We found none at In or H, or in a film.", "series": "Quadrupole couplings: single H atoms in oxygen vacancies in amorphous In–Ga–Zn oxide (In:Ga:Zn = 1:2:1)", "cell": {"name": "cell 7, site 89", "atoms_with_no_defect": "In18 Ga36 Zn18 O99", "side_Å": 12.81, "film's_density_g/cm³": 5.66}, "charge": "−1", "hydrogen_is": "H on metal", "metals_about_the_vacant_site_in_the_perfect_film": "In2Ga", "atoms_within_4_Å_of_the_defect_or_described_below,_by_their_numbers_in_this_cell,_xyz_in_Å": "the vacant site: 0.94 -1.05 0.58; H 170: 0.00 0.00 0.00; Zn 54: 0.95 -2.32 1.54; Ga 28: 2.55 -0.56 1.00; In 12: -0.91 0.48 1.42; In 6: -0.81 1.03 -1.88; In 16: 0.86 -2.31 -1.36; O 89: 0.71 -0.39 -2.42; O 169: -2.12 1.44 -0.24; O 91: -0.97 -2.65 1.57; O 164: 1.36 -3.79 0.24; O 74: -1.34 -2.31 -1.11; O 146: 3.01 0.78 -0.29; O 159: 2.29 0.94 2.28; O 119: -0.13 2.65 1.51; O 109: 3.02 -2.05 -1.51; O 111: 0.44 2.68 -1.55; O 130: 4.26 -1.35 1.37; O 95: 2.06 -3.42 2.81; O 167: -0.41 0.57 3.41; O 108: -2.93 -0.19 1.86; Ga 46: 0.73 3.46 0.06; O 145: -2.20 -0.26 -2.83; Ga 41: -3.60 0.53 0.28; Ga 29: -1.95 -3.45 0.24; Ga 42: -2.87 -1.76 -2.02; Zn 64: 4.56 -2.30 -0.30; Zn 69: 3.33 2.11 1.12", "about_this_form": ["Its H is bonded as at charge +1, and metals nearby trap the two further electrons. Except in Ga-rich films with no In, such forms nearly always lie over their site's form at +1 in HSE06, even with the Fermi level at the conduction edge."], "nuclei": [{"nucleus": "²H of atom 170", "is": "an H on metal", "neighbours_(and_how_many_O_each_metal_has)": "In at 1.75 Å (4 O), In at 2.29 Å (5 O); nearest O at 2.56 and 2.57 Å", "C_Q_MHz": {"r²SCAN": 0.053, "LAK": 0.056, "HSE06": 0.054}, "η": {"r²SCAN": 0.29, "LAK": 0.3, "HSE06": 0.28}}, {"nucleus": "¹⁷O of atom 91", "is": "the most changed O within 4 Å", "neighbours_(and_how_many_O_each_metal_has)": "Ga at 1.84 Å (4 O), Zn at 1.88 Å (4 O), Zn at 1.94 Å (3 O)", "from_the_defect_Å": 2.67, "in_the_perfect_film": "Ga at 1.89 Å (4 O), Zn at 1.90 Å (4 O), Zn at 1.97 Å (4 O), In at 2.30 Å (5 O)", "moved_from_there_Å": 0.29, "in_the_perfect_film_in_r²SCAN": {"C_Q_MHz": -3.42, "η": 0.83}, "C_Q_MHz": {"r²SCAN": -4.99, "LAK": -4.83, "HSE06": -5.1}, "η": {"r²SCAN": 0.86, "LAK": 0.81, "HSE06": 0.87}}, {"nucleus": "¹¹⁵In of atom 12", "is": "the nearest metal to an H on metal", "neighbours": "O at 2.05, 2.17, 2.26 and 2.31 Å; H at 1.75 Å; nearest metal Ga at 2.92 Å", "from_the_defect_Å": 1.75, "in_the_perfect_film": "O at 2.06, 2.11, 2.16, 2.18 and 2.30 Å; nearest metal Ga at 2.95 Å", "moved_from_there_Å": 0.85, "in_the_perfect_film_in_r²SCAN": {"C_Q_MHz": 233, "η": 0.27}, "C_Q_MHz": {"r²SCAN": -413, "LAK": -409, "HSE06": -434}, "η": {"r²SCAN": 0.7, "LAK": 0.7, "HSE06": 0.7}}, {"nucleus": "⁷¹Ga of atom 28", "is": "a metal with a share of the trapped electrons", "neighbours": "O at 1.92, 1.92 and 1.99 Å; nearest metal Zn at 2.44 Å", "from_the_defect_Å": 1.73, "in_the_perfect_film": "O at 1.82, 1.85, 1.86 and 1.93 Å; nearest metal Zn at 2.68 Å", "moved_from_there_Å": 0.22, "s_electrons_gained_in_r²SCAN": 0.14, "in_the_perfect_film_in_r²SCAN": {"C_Q_MHz": 19.5, "η": 0.74}, "C_Q_MHz": {"r²SCAN": -26.5, "LAK": -27.9, "HSE06": -27.4}, "η": {"r²SCAN": 0.72, "LAK": 0.68, "HSE06": 0.7}}, {"nucleus": "⁶⁷Zn of atom 54", "is": "a metal with a share of the trapped electrons", "neighbours": "O at 1.94, 2.01 and 2.02 Å; nearest metal Ga at 2.44 Å", "from_the_defect_Å": 1.58, "in_the_perfect_film": "O at 1.89, 1.90, 1.99 and 2.09 Å; nearest metal Zn at 2.66 Å", "moved_from_there_Å": 1.31, "s_electrons_gained_in_r²SCAN": 0.07, "in_the_perfect_film_in_r²SCAN": {"C_Q_MHz": -27.3, "η": 0.5}, "C_Q_MHz": {"r²SCAN": 18.3, "LAK": 19.0, "HSE06": 19.0}, "η": {"r²SCAN": 0.89, "LAK": 0.9, "HSE06": 0.93}}], "other_atoms_within_4_Å": {"columns": "the atom (and its neighbours), its distance from the defect in Å, C_Q in MHz in the perfect film in r²SCAN, the same here in r²SCAN, LAK and HSE06, and η here in r²SCAN", "rows": ["In 6 (5 O and 1 H, was 5 O) 2.29 -162 232 230 242 0.51", "In 16 (5 O, was 6 O) 2.31 -142 58 56 62 0.93", "O 89 (In2Ga) 2.56 6.15 6.42 5.99 6.68 0.36", "O 169 (In2Ga) 2.57 5.54 -3.64 -3.38 -3.83 0.66", "O 164 (In2GaZn) 2.79 -2.67 -4.28 -4.12 -4.44 0.84", "O 74 (InGa2) 2.89 5.66 5.84 5.47 6.06 0.73", "O 146 (Ga2Zn) 2.91 -4.90 -5.13 -4.90 -5.27 0.71", "O 159 (InGaZn2) 2.95 3.47 2.87 2.71 3.01 0.21", "O 119 (In2GaZn, was InGaZn) 3.05 4.54 2.67 2.59 2.67 0.88", "O 109 (InGaZn) 3.12 5.23 5.45 5.13 5.61 0.10", "O 111 (In2Ga) 3.12 5.16 5.18 4.83 5.38 0.37", "O 130 (InGaZn) 3.43 5.18 4.82 4.51 5.02 0.45", "O 95 (Ga2Zn) 3.44 4.75 4.45 4.15 4.62 0.65", "O 167 (In2Zn) 3.48 -3.75 -2.87 -2.71 -2.99 0.88", "O 108 (InGa2) 3.48 4.77 4.99 4.56 5.26 0.85", "Ga 46 (4 O) 3.53 -17.4 11.8 11.8 12.2 0.79", "O 145 (In2Ga) 3.60 5.02 5.37 4.88 5.67 0.25", "Ga 41 (4 O) 3.65 -11.7 9.7 9.7 10.1 0.21", "Ga 29 (4 O) 3.77 9.0 -14.1 -14.3 -15.0 0.69", "Ga 42 (5 O) 3.93 16.1 17.8 18.1 18.6 0.92", "Zn 64 (4 O) 3.93 17.2 17.9 18.5 18.6 0.19", "Zn 69 (4 O) 4.00 10.3 11.4 11.8 11.5 0.24"]}, "run_times": ["r²SCAN ground state, with core levels and field gradients, in VASP, 2 runs (171 atoms): 659 to 662 s each on 16 vCPUs (AMD EPYC, Intel Xeon).", "LAK ground state, with core levels and field gradients, in VASP (171 atoms): 698 s on 16 vCPUs (Intel Xeon).", "HSE06 ground state, with core levels and field gradients, in VASP (171 atoms): 3,225 s on 16 vCPUs (Intel Xeon)."]}